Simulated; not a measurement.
{"formula": "Y4In2O", "space_group": "I4/mmm", "property": "orbital make-up of the electronic states", "method": {"name": "r²SCAN, with Löwdin's projections of the states", "program": "our DFT code", "known_error": "In our tests on 61 crystals, our DFT code and VASP agreed within 0.05 eV on a centre and 1 point on a share nine times in ten, but another choice of orbitals often changes a share by 10 to 60% of itself, and typically moves a centre by 0.1 eV, or by 0.3 for an early metal's d and 0.7 for a metal's p."}, "notes": ["Our DFT code projects the states on free atoms' orbitals, made orthogonal by Löwdin's method, and our own script averages over energy, so counts and shares are approximate.", "A shell's centre is the mean energy of the middle 80% of its filled states, over all its element's atoms, and its marks are the means around their 10% and 90% points. Its count includes its share of the bonds, so a formally empty shell has one too.", "What a shell has below the lowest energy that is counted, as in the 2s bands of N, O and F, is left out, so its count can be short.", "Energies are from the Fermi level, and states are counted down to −12 eV, or −17 for In 5s. A shell may have gaps between its marks, so its centre is a mean and needn't be a level. Weight in a distant band can pull a mark far out, and the centre too.", "Densities of states are of both spins, and are converged to about 5%, except beside narrow peaks and in dips. Those at the Fermi level are averaged over about 0.1 eV, so beside a steep edge they take in its tail.", "The rest of the states lies in shells that aren't named, such as most elements' outer s, or in no orbital, as between the atoms. Most metals' empty p shells aren't projected on, so their neighbours' counts and shares take in part of that weight.", "The d shell of Y is wide enough to take in part of the neighbours' states, so its weight in the filled states and at the Fermi level can be too high.", "These states are calculated without spin–orbit coupling, which would split In 5p."], "caution": "The crystal's structure or ground state is in some doubt; see the notes after the results.", "values": {"filled_shells": {"Y 4d": {"electrons_per_atom": 1.8, "centre_eV": -2.18, "lower_mark_eV": -6.1, "upper_mark_eV": -0.6}, "In 5s": {"electrons_per_atom": 1.2, "centre_eV": -5.71, "lower_mark_eV": -6.6, "upper_mark_eV": -4.2}, "In 5p": {"electrons_per_atom": 2.7, "centre_eV": -1.53, "lower_mark_eV": -2.9, "upper_mark_eV": -0.6}, "O 2p": {"electrons_per_atom": 4.9, "centre_eV": -6.13, "lower_mark_eV": -6.9, "upper_mark_eV": -5.3}}, "states_at_the_fermi_level_per_eV_per_atom": 0.17, "mean_states_per_eV_per_atom_in_ranges_from_the_fermi_level": {"−1.5 to 0 eV": 0.64, "−0.3 to 0 eV": 0.18, "0 to 0.3 eV": 0.66, "0 to 1.5 eV": 0.79}, "shares_at_the_fermi_level_percent": {"Y 4d": 71, "In 5p": 19, "In 5s": 1, "O 2p": 1, "the rest": 7}, "states_at_the_fermi_level_per_eV_per_atom_of_its_element": {"Y 4d": 0.21, "In 5s": 0.008, "In 5p": 0.12, "O 2p": 0.011}}, "structure": {"cell": {"a": 4.631, "c": 16.449}, "sites": [["Y", "4c", 0, 0.5, 0], ["Y", "4e", 0, 0, 0.1691], ["In", "4e", 0, 0, 0.3619], ["O", "2a", 0, 0, 0]], "relaxed_in": "r²SCAN", "starting_structure": "a calculated one from the Alexandria database"}, "ground_state": {"method": "r²SCAN", "program": "our DFT code", "energy_above_hull_meV_per_atom": 49, "magnetic_order": "none"}, "notes_on_the_results": {"notes": ["Within 1.5 eV of the Fermi level the density of states, per eV and atom and averaged over about 0.1 eV, is highest (1.42) at −1.10 eV. It stays above half of that from −1.28 to −0.68 eV. Within 1.5 eV of the Fermi level it is lowest (0.14) at −0.05 eV.", "The remaining notes are on the crystal's structure and ground state.", "Another structure of this formula, one from Alexandria in space group P2_1/m, lies 9 meV per atom below the crystal.", "The ground state's bands, in r²SCAN, touch or overlap only slightly, and that functional can close a real gap."]}, "run_times": {"this_property": ["Our DFT code, r²SCAN single point with density of states (7 atoms, 8×8×8 k-mesh, 15×15×15 k-mesh for the density of states): 22 s on 16 vCPUs (AMD EPYC)."]}}